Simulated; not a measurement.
{"formula": "Na2S2O6", "space_group": "P-31m", "property": "band gap", "method": {"name": "HSE06, without phonons or spin–orbit coupling, but for the values that name the coupling", "program": "dft"}, "caution": "The crystal's structure or ground state is in some doubt; see the notes after the results.", "structure": {"cell": {"a": 5.308, "c": 5.599}, "sites": [["Na", "2c", "1/3", "2/3", 0], ["S", "2e", 0, 0, 0.3071], ["O", "6k", 0.2662, 0, 0.2411]], "relaxed_in": "r²SCAN", "starting_structure": "a calculated one from the Alexandria database"}, "values": {"band_gap_eV": 6.53, "gap_type": "direct", "valence_top_at": "A", "conduction_bottom_at": "A", "least_direct_gap_eV": 6.53, "band_gap_with_spin_orbit_eV": 6.53}, "ground_state": {"method": "r²SCAN", "program": "dft", "energy_above_hull_meV_per_atom": 61, "band_gap_eV": 5.53, "magnetic_order": "none"}, "notes_on_the_results": {"notes": ["Spin–orbit coupling doesn't change the gap in r²SCAN on this structure, and so is taken not to change HSE06's.", "The remaining notes are on the crystal's structure and ground state.", "Learned potentials relaxed some other structures of this formula and put them higher, and DFT didn't calculate them, so one may still be lower."], "on_the_method": {"known_error": "In our tests on 19 crystals other than halides to which it gave over 6 eV, HSE06 missed the measured gap, mostly an edge of absorption, by 0.65 eV on average, and was usually too narrow."}}, "run_times": {"this_property": ["HSE06 single point with band energies (10 atoms, 4×4×4 k-mesh, bands at 1 k-point): 5 s on 16 vCPUs (AMD EPYC).", "r²SCAN+SOC single point with band energies (10 atoms, 81 k-points, with a search for the band edges over many further k-points): 8 s on 16 vCPUs (Intel Xeon).", "Together these used 3.5 vCPU-minutes.", "Of these, the runs added for a study of the band edges with spin–orbit coupling (methods run: r²SCAN+SOC) used 2.1 vCPU-minutes.", "A calculation may also rest on runs that weren't added for it."]}}